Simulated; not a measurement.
{"formula": "Ce2Zn5Pb", "space_group": "Cmcm", "property": "optical response and colour of a metal", "method": {"name": "r²SCAN", "program": "dft", "known_error": "In our tests on 21 metals, its reflectance near 633 nm missed the measured one by 4 percentage points in the median, but by 19 to 28 in copper, TiN and AuAl₂, and in an earlier test by 38 in VN."}, "notes": ["The spectrum is that of independent particles, without local fields or spin–orbit coupling. The free electrons' damping isn't calculated, but taken as 0.1 eV. The transitions between bands are smeared by 0.1 eV, and their lifetimes, which would smooth peaks and dips, are left out.", "A reflectance is a flat surface's at normal incidence, and the colour is that of its mirror reflection in daylight. They and ε are means over polarisations. The film is free-standing and has that mean ε, and the sunlight is AM1.5G. The sphere is far smaller than the wavelength, and a value for a range is a mean over photon energy. The dip is the lowest clear local minimum from 390 to 750 nm, and its place is only rough.", "These are the figures of the magnetic order that is given, and can change much with that order. The plasma energy and colour can be far off if the moments are false. Correlation, which makes the electrons of a narrow f band heavier, is left out, so the real plasma energies are probably lower. r²SCAN misplaces the f levels of Ce, so the transitions from or to them are unreliable.", "The lowest plasmon is taken as the first energy at which ε₁ rises through zero with an ε₂ under 2, or under 5 if that zero is sharp. The strongest peak of energy loss can lie far higher. Over 8 eV ε₁ often grazes zero, so the plasmon can be many eV wide, and another zero could have counted. Its energy hasn't been tested against measurement.", "The remaining notes are on the crystal's structure and ground state.", "r²SCAN leaves the 4f electron of trivalent Ce at the Fermi level, which can make an insulator a metal. A partly filled 4f shell has several states in r²SCAN, and a calculation can end in one that is up to 0.1 eV per atom above the lowest.", "r²SCAN can give a metal moments that are too large, or that the real one lacks, and can choose the wrong order."], "caution": "The crystal's structure or ground state is in some doubt; see the notes after the results.", "structure": {"cell": {"a": 4.502, "b": 16.647, "c": 9.09}, "sites": [["Ce", "4a", 0, 0, 0], ["Ce", "4c", 0, 0.2062, 0.25], ["Zn", "4c", 0, 0.3921, 0.25], ["Zn", "8f", 0, 0.1857, 0.6102], ["Zn", "8f", 0, 0.3397, 0.5129], ["Pb", "4c", 0, 0.5556, 0.25]], "relaxed_in": "r²SCAN", "starting_structure": "a measured one from the Crystallography Open Database"}, "values": {"unscreened_plasma_energy_of_free_electrons_eV": 2.4, "least_unscreened_plasma_energy_over_polarisations_eV": 1.41, "polarisation_of_plasmon_and_onset": "along a", "lowest_plasmon_eV": 12.52, "interband_onset_eV": null, "reflectance_percent": {"450 nm": 50, "550 nm": 50, "633 nm": 54, "650 nm": 55}, "permittivity_at_633_nm": {"ε1": -0.95, "ε2": 20}, "dip_in_reflectance": {"wavelength_nm": 480, "reflectance_percent": 48}, "interband_ε2": {"0.5 eV": 59, "0.75 eV": 42, "1 eV": 32, "1.25 eV": 28, "1.5 eV": 28, "2 eV": 19, "3 eV": 18, "5 eV": 7.6}, "plasmonic_quality_−ε1/ε2_at_633_nm": 0.05, "colour_CIELAB": {"L*": 76, "a*": 3, "b*": 0, "C*": 3}, "sunlight_absorbed_by_an_opaque_piece_percent": 44, "daylight_through_a_10_nm_film_percent": 25, "width_of_hyperbolic_range_eV": 0.0, "absorption_of_a_small_sphere_in_water_um2_per_um3": {"400 to 700 nm": 14, "700 to 1350 nm": 4.9}, "mean_interband_ε2_from_800_to_2500_nm": 36}, "ground_state": {"method": "r²SCAN", "program": "dft", "energy_above_hull_meV_per_atom": 0, "magnetic_order": "ferromagnetic", "kind_of_order_is_decided_in_this_method": false}, "notes_on_the_results": {"notes": ["The free electrons' plasma energy is 2.40 eV (3.4 along a, 1.4 along b and 1.9 along c). The plasmon is given for light polarised along a, where the crystal conducts best. That polarisation's ε₁ first rises through zero at 1.02 eV, but with an ε₂ of 26 that is too damped to count as a plasmon. The lowest zero that is sharp, or has little loss, is the plasmon at 12.52 eV.", "For light polarised along a, the ε₂ of the transitions between bands is already over 1 at 0.3 eV, the lowest energy that is looked at, so no onset is given. A clear window, in which it stays under 1 just above the plasmon, is looked for only where the plasmon lies under 5 eV.", "At 633 nm, by axis, ε is 0.12 + 16i along a, −4.2 + 27i along b and 1.2 + 18i along c. Depending on the polarisation, it reflects 50% along a, 61% along b and 51% along c, a contrast of 11 points.", "The absorption of a small sphere of it in water has no strong, clear peak between 0.5 and 5 eV, but rises to 70 μm² per μm³ by 5 eV. The sphere's plasmon needs ε₁ near −3.5 and a small ε₂.", "From 1.82 eV to 3.36 eV, ε₁ is negative for one polarisation and positive for another, and that is the widest of several such stretches. But to count as hyperbolic it has to be larger in size than ε₂ in both, and no such range is 0.05 eV wide. Within that stretch it comes nearest at 2.88 eV, where ε is 3.2 + 16i along a, −3.7 + 19i along b and 1.5 + 21i along c.", "The remaining notes are on the crystal's structure and ground state.", "The magnetic order is undecided, since the lowest states are too close to rank with confidence."]}, "run_times": {"this_property": ["r²SCAN single point with independent-particle optics (16 atoms, 270 k-points, 145 empty bands, spin-polarised): 32 min on 32 vCPUs (AMD EPYC)."]}}